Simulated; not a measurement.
{"formula": "Ba2ZnAlF9", "space_group": "Pnma", "property": "effective masses", "method": {"name": "r²SCAN without spin–orbit coupling or phonons, as the bare bands' conductivity masses, averaged over each edge's carriers at 300 K", "program": "The DFT code and BoltzTraP2 26.3.1", "known_error": "We have no test on bands as narrow as its holes', whose masses depend strongly on the functional, and whose real carriers often hop as small polarons, while in our tests the electrons' masses of 12 semiconductors were 8% off HSE06's."}, "notes": ["A carrier's mass is the harmonic mean over directions.", "The distance to the next band is the least at one k-point, among the states within 0.1 eV of the edge.", "Values are capped at 50 mₑ. A heavier mass is only rough, and the interpolation's noise can make it far too light.", "Coordinates of k are in the reciprocal axes of the conventional cell.", "The remaining notes are on the crystal's structure and ground state.", "The gap of a halide in r²SCAN is typically 25 to 35% too narrow, by our tests."], "caution": "Some of these results are doubtful; see the notes after them.", "structure": {"cell": {"a": 17.698, "b": 5.543, "c": 7.365}, "sites": [["Ba", "4c", 0.0347, 0.25, 0.2133], ["Ba", "4c", 0.2834, 0.25, 0.437], ["Zn", "4c", 0.0907, 0.25, 0.7336], ["Al", "4c", 0.3751, 0.25, 0.9146], ["F", "4c", 0.1988, 0.25, 0.7265], ["F", "4c", 0.297, 0.25, 0.0645], ["F", "4c", 0.4626, 0.25, 0.7717], ["F", "8d", 0.0759, 0.5173, 0.5472], ["F", "8d", 0.0819, 0.5002, 0.9231], ["F", "8d", 0.1628, 0.5154, 0.2744]], "relaxed_in": "r²SCAN", "starting_structure": "a calculated one from the Materials Project"}, "values": {"electron_mass_mₑ": 0.57, "electron_masses_by_direction_mₑ": {"along b": 0.54, "along c": 0.56, "along a": 0.61}, "electron_density_of_states_mass_mₑ": 0.56, "effective_density_of_conduction_states_at_300_K_per_cm3": 1.1e+19, "conduction_bottom_at": "Γ", "distance_to_the_next_conduction_band_eV": 0.22, "hole_mass_mₑ": 9.7, "hole_masses_by_direction_mₑ": {"along b": 3.7, "along a": 43, "along c": "over 50"}, "hole_density_of_states_mass_mₑ": 16, "effective_density_of_valence_states_at_300_K_per_cm3": 1.6e+21, "valence_top_at": "zone-boundary point k = (0, 0, 0.5)", "distance_to_the_next_valence_band_eV": 0.0}, "ground_state": {"method": "r²SCAN", "program": "dft", "energy_above_hull_meV_per_atom": 5, "magnetic_order": "none"}, "notes_on_the_results": {"notes": ["Holes, whose edge lies at the zone-boundary point k = (0, 0, 0.5): 3.67 mₑ along b, 43.2 along a and 71 along c, with a harmonic mean of 9.68. Their density-of-states mass, with all bands and valleys, is 16.0 mₑ. Two bands meet at the edge, to within 5 meV.", "HSE06 puts the valence top at zone-boundary point k = (0.5, 0, 0.5), so the holes' masses may differ from these."]}, "run_times": {"this_property": ["r²SCAN single point with band energies, 6 runs (52 atoms, 12 k-points): from 21 s (bands at 24 k-points) to 2.4 min (bands at 320 k-points) on 16 vCPUs (AMD EPYC), summing to 7.3 min.", "r²SCAN single point with band energies (52 atoms, 12 k-points, bands at 1 k-point): 24 s on 4 vCPUs (AMD EPYC).", "BoltzTraP2, band interpolation and Boltzmann transport (52 atoms, 10 bands, 330 irreducible k-points): 7 s on 4 vCPUs (AMD EPYC).", "Together these used 2.0 vCPU-hours."]}}